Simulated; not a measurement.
{"formula": "Ti2IrAl", "space_group": "F-43m", "property": "magnetocrystalline anisotropy and orbital moments", "method": {"name": "r²SCAN with spin–orbit coupling, by second variation with a local stand-in for r²SCAN's exchange–correlation kernel in the spins' response", "program": "dft", "known_error": "We haven't tested its orbital moments against measurements."}, "notes": ["These values belong to the calculated collinear order, which may well not be the real one, and another order would have others.", "Orbital moments are means over a site's atoms, within atomic spheres, in second variation, and positive where parallel to the atom's spin.", "The finest k-mesh has 729 points, with 46 empty bands and a smearing of 0.1 eV.", "An element's sites are numbered as they come in the structure.", "The remaining notes are on the crystal's structure and ground state.", "r²SCAN can give a metal moments that are too large, or that the real one lacks, and can choose the wrong order."], "values": {"anisotropy_constant_MJ_per_m3": null, "spin_magnetisation_T": 0.39, "orbital_moments_μB": {"spins along a": {"Ti1": -0.025, "Ti2": 0.009, "Ir": 0.04}}}, "structure": {"cell": {"a": 6.223}, "sites": [["Ti", "4a", 0, 0, 0], ["Ti", "4c", 0.25, 0.25, 0.25], ["Ir", "4b", 0.5, 0.5, 0.5], ["Al", "4d", 0.75, 0.75, 0.75]], "relaxed_in": "r²SCAN", "starting_structure": "a calculated one from the Open Quantum Materials Database"}, "ground_state": {"method": "r²SCAN", "program": "dft", "energy_above_hull_meV_per_atom": 62, "magnetic_order": "ferromagnetic"}, "notes_on_the_results": {"notes": ["Spin–orbit coupling is added to the collinear state by second variation. In r²SCAN the spin moments within atomic spheres are Ti1 1.19, Ti2 0.50, Ir −0.11 μB.", "The crystal and its order are cubic, so to second order in the coupling no direction is favoured. The fourth-order constant that is left isn't calculated. In a metal it is usually some hundredths of a MJ/m³, but can be much more where an atom has a large orbital moment."]}, "run_times": {"this_property": ["r²SCAN single point with force-theorem magnetic anisotropy (4 atoms, 9×9×9 k-mesh, spin-polarised): 21 s on 4 vCPUs (AMD EPYC)."]}}